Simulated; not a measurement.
{"series": "The I2 stacking fault on (0 0 0 1) in wurtzite InN, by biaxial strain", "what_changes": "the biaxial strain", "about": "These values are gathered from the members' own records, and the series may have further members that aren't given here. A pair of members is compared in the methods that have both. The methods disagree on it if two put it in opposite orders, each by more than any stated margin, and it's otherwise too close to tell if one is within that margin. Signs are counted likewise. A percentage is null where the mean size is within the margin. Agreement between methods doesn't show that they're right.", "quantities": [{"quantity": "the fault's energy, in mJ/m²", "methods_and_checks": [{"for": ["−2% of biaxial strain", "+2% of biaxial strain"], "about": "r²SCAN relaxed a member in the DFT code, with plane waves and PAW, and any other functional is a single point on that structure, scaled to its own volume but for HSE06 and TASK. The strain lies in the fault's plane, and the crystal is free along the normal. Against measured intrinsic, I2 and single Shockley faults in 20 semiconductors, the median error was 10% (6 mJ/m²) in r²SCAN, 11% in HSE06, 18% in PBEsol and 29% in LDA. r²SCAN missed by a factor of 1.7 to 4.6 in ZnO, where it was low, and in GaN, InN, BeO, ZnS and ZnSe, where it was high. Other stackings' energies weren't checked. The effect of strain or of carriers hasn't been checked against measurements."}, {"for": ["none"], "about": "r²SCAN relaxed a member in the DFT code, with plane waves and PAW, and any other functional is a single point on that structure, scaled to its own volume but for HSE06 and TASK. Against measured intrinsic, I2 and single Shockley faults in 20 semiconductors, the median error was 10% (6 mJ/m²) in r²SCAN, 11% in HSE06, 18% in PBEsol and 29% in LDA. r²SCAN missed by a factor of 1.7 to 4.6 in ZnO, where it was low, and in GaN, InN, BeO, ZnS and ZnSe, where it was high. Other stackings' energies weren't checked."}], "members": [{"member": "−2% of biaxial strain", "r2SCAN": 65.0, "HSE06": 78.6, "PBEsol": 53.0, "LDA": 53.8}, {"member": "none", "r2SCAN": 84.0, "HSE06": 101.0, "PBEsol": 68.8, "LDA": 68.9}, {"member": "+2% of biaxial strain", "r2SCAN": 111.0, "HSE06": 133.0, "PBEsol": 92.5, "LDA": 92.7}], "agreement": {"margin": 2.0, "all methods": {"on_each_member's_sign": {"agree": 3, "disagree": 0}, "on_each_pair's_order": {"agree": 3, "disagree": 0}}, "HSE06 against r2SCAN": {"on_each_member's_sign": {"agree": 3, "disagree": 0}, "on_each_pair's_order": {"agree": 3, "disagree": 0}, "mean_difference": 17.5, "mean_absolute_difference_as_percent_of_the_mean_size": 20.2, "mean_absolute_difference_in_changes_between_members_as_percent_of_their_mean_size": 18.3}, "PBEsol against r2SCAN": {"on_each_member's_sign": {"agree": 3, "disagree": 0}, "on_each_pair's_order": {"agree": 3, "disagree": 0}, "mean_difference": -15.2, "mean_absolute_difference_as_percent_of_the_mean_size": 17.6, "mean_absolute_difference_in_changes_between_members_as_percent_of_their_mean_size": 14.1}, "LDA against r2SCAN": {"on_each_member's_sign": {"agree": 3, "disagree": 0}, "on_each_pair's_order": {"agree": 3, "disagree": 0}, "mean_difference": -14.9, "mean_absolute_difference_as_percent_of_the_mean_size": 17.2, "mean_absolute_difference_in_changes_between_members_as_percent_of_their_mean_size": 15.4}}}, {"quantity": "the narrowing of the gap in the repeated cell, in eV", "methods_and_checks": [{"for": ["−2% of biaxial strain", "+2% of biaxial strain"], "about": "Repeating the fault confines an edge that it doesn't bind, which lessens a narrowing or makes it negative. A lone fault has no such part. r²SCAN relaxed a member in the DFT code, with plane waves and PAW, and any other functional is a single point on that structure, scaled to its own volume but for HSE06 and TASK. Against 12 measured falls of an exciton's energy at stacking faults, HSE06's narrowing had a median error of 23% (0.03 eV). It was within 15% for six of seven faults in 4H-SiC and 78% too large for the (4,1) fault, and 31 to 52% too small in GaN, ZnO and GaAs. Other boundaries' levels weren't checked. Cells half as long again moved five narrowings by 0.02 eV (14%) on average, and more than doubled 3C-SiC's, which is polar. The effect of strain or of carriers hasn't been checked against measurements."}, {"for": ["none"], "about": "Repeating the fault confines an edge that it doesn't bind, which lessens a narrowing or makes it negative. A lone fault has no such part. r²SCAN relaxed a member in the DFT code, with plane waves and PAW, and any other functional is a single point on that structure, scaled to its own volume but for HSE06 and TASK. Against 12 measured falls of an exciton's energy at stacking faults, HSE06's narrowing had a median error of 23% (0.03 eV). It was within 15% for six of seven faults in 4H-SiC and 78% too large for the (4,1) fault, and 31 to 52% too small in GaN, ZnO and GaAs. Other boundaries' levels weren't checked. Cells half as long again moved five narrowings by 0.02 eV (14%) on average, and more than doubled 3C-SiC's, which is polar."}], "members": [{"member": "−2% of biaxial strain", "HSE06": 0.051, "TASK": 0.056}, {"member": "none", "HSE06": 0.078, "r2SCAN": 0.058, "TASK": 0.086}, {"member": "+2% of biaxial strain", "HSE06": 0.064, "r2SCAN": 0.09, "TASK": 0.068}], "agreement": {"margin": 0.01, "all methods": {"on_each_member's_sign": {"agree": 3, "disagree": 0}, "on_each_pair's_order": {"agree": 2, "disagree": 1}}, "TASK against HSE06": {"on_each_member's_sign": {"agree": 3, "disagree": 0}, "on_each_pair's_order": {"agree": 3, "disagree": 0}, "mean_difference": 0.00567, "mean_absolute_difference_as_percent_of_the_mean_size": 8.8, "mean_absolute_difference_in_changes_between_members_as_percent_of_their_mean_size": 14.8}, "r2SCAN against HSE06": {"on_each_member's_sign": {"agree": 2, "disagree": 0}, "on_each_pair's_order": {"agree": 0, "disagree": 1}, "mean_difference": 0.003, "mean_absolute_difference_as_percent_of_the_mean_size": 32.4, "mean_absolute_difference_in_changes_between_members_as_percent_of_their_mean_size": 328.6}}}]}